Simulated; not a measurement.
{"formula": "Ca2MgSn9", "space_group": "P4/mmm", "property": "optical response and colour of a metal", "method": {"name": "r²SCAN", "program": "dft", "known_error": "In our tests on 21 metals, its reflectance near 633 nm missed the measured one by 4 percentage points in the median, but by 19 to 28 in copper, TiN and AuAl₂, and in an earlier test by 38 in VN."}, "notes": ["The spectrum is that of independent particles, without local fields or spin–orbit coupling. The free electrons' damping isn't calculated, but taken as 0.1 eV. The transitions between bands are smeared by 0.1 eV, and their lifetimes, which would smooth peaks and dips, are left out.", "A reflectance is a flat surface's at normal incidence, and the colour is that of its mirror reflection in daylight. They and ε are means over polarisations. The film is free-standing and has that mean ε, and the sunlight is AM1.5G. The sphere is far smaller than the wavelength, and a value for a range is a mean over photon energy.", "The lowest plasmon is taken as the first energy at which ε₁ rises through zero with an ε₂ under 2, or under 5 if that zero is sharp. The strongest peak of energy loss can lie far higher. Over 8 eV ε₁ often grazes zero, so the plasmon can be many eV wide, and another zero could have counted. Its energy hasn't been tested against measurement.", "The remaining notes are on the crystal's structure and ground state.", "r²SCAN puts grey tin, the reference for Sn, about 0.1 eV per atom too far below white tin, the metal (against the real difference in Mehl et al., arXiv:2010.07168). So a metal's formation energy can be about 0.1 eV too high for each Sn atom, as our fit to measured intermetallics also finds, with a wide scatter. That changes its energy above the hull only where elemental Sn is a competing phase."], "values": {"unscreened_plasma_energy_of_free_electrons_eV": 5.08, "polarisation_of_plasmon_and_onset": "none, as they are those of the mean ε", "lowest_plasmon_eV": 13.16, "interband_onset_eV": null, "reflectance_percent": {"450 nm": 80, "550 nm": 85, "633 nm": 85, "650 nm": 86}, "permittivity_at_633_nm": {"ε1": -34, "ε2": 19}, "interband_ε2": {"0.5 eV": 224, "0.75 eV": 177, "1 eV": 82, "1.25 eV": 53, "1.5 eV": 36, "2 eV": 17, "3 eV": 7.7, "5 eV": 3.9}, "plasmonic_quality_−ε1/ε2_at_633_nm": 1.8, "colour_CIELAB": {"L*": 94, "a*": -1, "b*": 3, "C*": 3}, "sunlight_absorbed_by_an_opaque_piece_percent": 16, "daylight_through_a_10_nm_film_percent": 18, "width_of_hyperbolic_range_eV": 0.0, "absorption_of_a_small_sphere_in_water_um2_per_um3": {"400 to 700 nm": 8.4, "700 to 1350 nm": 1.4}, "mean_interband_ε2_from_800_to_2500_nm": 107}, "structure": {"cell": {"a": 4.731, "c": 14.089}, "sites": [["Ca", "2g", 0, 0, 0.333], ["Mg", "1a", 0, 0, 0], ["Sn", "1c", 0.5, 0.5, 0], ["Sn", "2e", 0, 0.5, 0.5], ["Sn", "2h", 0.5, 0.5, 0.3296], ["Sn", "4i", 0, 0.5, 0.1593]], "relaxed_in": "r²SCAN", "starting_structure": "a calculated one from the Alexandria database"}, "ground_state": {"method": "r²SCAN", "program": "dft", "energy_above_hull_meV_per_atom": 107, "magnetic_order": "none"}, "notes_on_the_results": {"notes": ["With the transitions between bands, the lowest plasmon lies at 13.16 eV, where the mean ε₁ rises through zero and ε₂, with the free electrons' part, is 0.16.", "The mean ε₂ of the transitions between bands is already over 1 at 0.3 eV, the lowest energy that is looked at, so no onset is given. A clear window, in which it stays under 1 just above the plasmon, is looked for only where the plasmon lies under 5 eV.", "The absorption of a small sphere of it in water has no strong, clear peak between 0.5 and 5 eV, but rises to 93 μm² per μm³ by 5 eV. The sphere's plasmon needs ε₁ near −3.5 and a small ε₂."]}, "run_times": {"this_property": ["r²SCAN single point with independent-particle optics (12 atoms, 243 k-points, 177 bands, k·p interpolation between the k-points): 1.9 min on 4 vCPUs (AMD EPYC)."]}}